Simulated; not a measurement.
{"formula": "RbLiCu2(SO4)2(OH)·H2O", "space_group": "Cm", "property": "magnetic ground state among collinear orders", "method": {"name": "r²SCAN", "program": "dft", "known_error": "On insulators without a U in our tests, it told rightly whether a magnet has a net moment or is an antiferromagnet in 124 of 135, missed measured ordered moments by 0.4 μB on average, and gave an order to 9 of 22 that really have none. Its competing phases and elements may have used any of our builds. Put on one zero, their energies agreed within 0.13 meV per atom in nine of ten, but about one magnetic run in fifty ended in another state."}, "notes": ["The moments are spins alone, and a site's is that within a sphere whose radius is about 0.4 of its atom's shortest bond.", "A label such as O1 counts that element's sites, in the structure's order.", "r²SCAN binds monovalent Cu in oxides too weakly against divalent Cu and the metal, by about 0.1 eV for each Cu atom in our test against measurement. So it makes Cu₂O unstable against CuO and Cu, though the real one is stable."], "caution": "Some of these results are doubtful; see the notes after them.", "values": {"magnetic_order": "ferromagnetic", "kind_of_order_is_decided_in_this_method": false, "net_moment_μB_per_formula_unit": 1.0, "magnetisation_T": 0.052, "site_moments_μB": {"Cu": 0.39, "O1": 0.04, "O2": 0.03, "O4": 0.04}, "list_of_orders": [{"order": "parallel spins", "energy_meV_per_magnetic_atom": 0}, {"order": "spins opposed in none of the Cu–Cu pairs at 3.08 Å, none at 4.85 Å and all at 7.66 Å", "energy_meV_per_magnetic_atom": 0.0}, {"order": "spins opposed in all of the Cu–Cu pairs at 3.08 Å, half at 4.85 Å and all at 7.66 Å", "energy_meV_per_magnetic_atom": 0.5}, {"order": "spins opposed in none of the Cu–Cu pairs at 3.08 Å, all at 4.85 Å and none at 7.66 Å", "energy_meV_per_magnetic_atom": 1.0}]}, "structure": {"cell": {"a": 9.704, "b": 6.274, "c": 7.657, "beta": 105.92}, "sites": [["Rb", "2a", -0.0042, 0, -0.0044], ["Li", "2a", 0.3309, 0, 0.7733], ["Cu", "4b", 0.1847, 0.2541, 0.4508], ["H", "2a", 0.0779, 0, 0.6272], ["H", "2a", 0.7091, 0, 0.1783], ["H", "2a", 0.8547, 0, 0.3269], ["S", "2a", 0.3808, 0, 0.2097], ["S", "2a", 0.5869, 0, 0.7658], ["O", "2a", 0.1603, 0, 0.5801], ["O", "2a", 0.2619, 0, 0.302], ["O", "2a", 0.3158, 0, 0.0117], ["O", "2a", 0.6793, 0, 0.6349], ["O", "2a", 0.6837, 0, 0.9511], ["O", "2a", 0.7521, 0, 0.3121], ["O", "4b", -0.0072, 0.3104, 0.7326], ["O", "4b", 0.4682, 0.1944, 0.265]], "relaxed_in": "r²SCAN", "starting_structure": "a calculated one from the Alexandria database"}, "ground_state": {"method": "r²SCAN", "program": "dft", "energy_above_hull_meV_per_atom": 57}, "notes_on_the_results": {"notes": ["By their coarse meshes of k-points, the list's energies can be several meV off.", "Another structure of this formula, one from the Materials Project in space group P1, lies 13 meV per atom below the crystal.", "The magnetic order is undecided, since the lowest states are too close to rank with confidence. One of them has opposed spins and no net moment, and the values are for another.", "This is the lowest state found from 14 collinear starts. The list's distances and energies, per Cu, are from rougher runs with fewer k-points, on the structure relaxed from parallel spins. With the full k-points, and relaxed only where that promised a gain, the best other state lies within 0.1 meV per Cu of it. In the rougher runs, an opposed order at +0.5 meV per Cu has a gap in r²SCAN that is 0.07 eV wider than parallel spins'. The list leaves out further states, from +1.0 up.", "Without a U, the gap in r²SCAN of a compound with moments on an open d shell can be several times too narrow."]}}